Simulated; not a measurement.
{"formula": "Sc2C", "space_group": "P-31m", "property": "electric field gradients and quadrupole couplings", "method": {"name": "r²SCAN", "program": "dft", "known_error": "In our tests on 74 crystals, none a known magnet or with a U, 83 quadrupole couplings lay typically 10% from the measured ones, but small ones can be far off, and in four salts with nearly degenerate d orbitals Fe's Mössbauer splittings were mostly 1.6 to 3 times too large."}, "notes": ["The gradients are for atoms at rest. Vzz is the tensor's principal value of largest size. A coupling is the size of eQVzz/h, for the isotope's tabulated quadrupole moment Q (Stone, IAEA, INDC(NDS)-0833, 2021). A site's number counts its element's sites in the structure's order.", "The gradients are those of the magnetic state, whose order, uneven filling of the orbitals or slight distortion can give a site a gradient or an asymmetry that the structure's symmetry forbids. Where it makes a site's atoms differ, the largest is given. An NQR line leaves out the hyperfine field of that order, which would split it."], "caution": "Some of these results are doubtful; see the notes after them.", "structure": {"cell": {"a": 5.662, "c": 5.447}, "sites": [["Sc", "6k", 0.3321, 0, 0.2595], ["C", "1a", 0, 0, 0], ["C", "2d", "1/3", "2/3", 0.5]], "relaxed_in": "r²SCAN", "starting_structure": "a calculated one from the Alexandria database"}, "values": {"sites": {"Sc": {"Vzz_1e21_V_per_m2": -6.01, "asymmetry": 0.94, "Vzz_axis": "at 45° to its shortest bond (to C)", "isotope": "45Sc", "quadrupole_coupling_size_MHz": 32.0, "highest_NQR_line_MHz": 6.21}, "C1": {"Vzz_1e21_V_per_m2": -0.51, "asymmetry": 0.0}, "C2": {"Vzz_1e21_V_per_m2": 0.28, "asymmetry": 0.0}}}, "ground_state": {"method": "r²SCAN", "program": "dft", "energy_above_hull_meV_per_atom": 112, "magnetic_order": "ferromagnetic", "kind_of_order_is_decided_in_this_method": false}, "notes_on_the_results": {"notes": ["At C1 and C2, a coarser mesh of k-points may change the gradient by up to a quarter, or by 0.04 × 10²¹ V/m² where it is small.", "Where the asymmetry is near 1, Vzz's sign and axis say little.", "The remaining notes are on the crystal's structure and ground state.", "The crystal lies 112 meV per atom above another structure of this formula, one built by analogy with a form of Lu₂C, in space group R-3m.", "DFT often gives a metal weak moments that the real one lacks, so this one's may not be real."]}, "run_times": {"this_property": ["r²SCAN single point with electric field gradients, 2 runs (9 atoms, spin-polarised): 91 s (1,452 k-points) and 99 s (15×15×15 k-mesh) on 16 vCPUs (Intel Xeon)."]}}